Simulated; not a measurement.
{"material": "amorphous Si₆₆Al₂₂Y₁₂ oxynitride with 11% N", "family": "silicate, aluminate and oxynitride glasses", "design": {"Al": 22, "Mg": 0, "Sr": 0, "La": 0, "Y": 12, "Sc": 0, "Ta": 0, "Ti": 0, "nitrogen": 11}, "nominal_atomic_percent": {"Si": 24.14, "Al": 8.04, "Y": 4.39, "O": 56.45, "N": 6.98}, "method": "A learned potential (a NEP fitted to r²SCAN) cooled 16 melts of about 402 atoms from 3917 K at 7 K/ps in LAMMPS. Anions were kept from pairing in the melts, and any percentage of N in the name is of the anions. The densities and neighbours are the potential's, at 300 K, over the 16 that stayed amorphous. The mean coordination counts the anions around a cation, which lie within 2.4 Å of Al, 2.1 Å of Si and 3 Å of Y, or 0.1 Å more for nitrogen. The neighbours are counted in the same way. The rest are means over small cells, which the potential quenched faster. r²SCAN in the DFT code relaxed the atoms without spin, in a cell whose volume the potential had set, and HSE06 was run on the result. A gap lies between a cell's highest filled and lowest empty levels at Γ, so tail and defect states count. The formation energy is from the elements' crystals and O₂ and N₂ molecules, with no correction. The quench is many orders of magnitude faster than any real melt's, and the glass has no hydrogen or pores, so a deposited film may be denser or lighter. This composition may crystallise, unmix or lose nitrogen when it is really melted.", "check_against_measurements": {"summary": "This method's density was compared with 56 measurements on bulk silicate, aluminate and oxynitride glasses, of which 23 were new after the potential's last refit. It was 4% low on average and 11% low at worst, in the only glass with Ta, and a change between two glasses was off by 3.7% (root mean square). Only one glass had Ti, and every one with nitrogen also had Mg, Sr, Sc, Y or La. The number density is the same quantity over the known mean mass, so it has the same errors. No deposited film was compared, and nor was any gap, formation energy or coordination number.", "properties": {"density": {"bar": "met", "least_change_taken_as_resolved": "8%"}, "number density": {"bar": "met", "least_change_taken_as_resolved": "8%"}}}, "density_g_per_cm3": {"mean": 2.798, "standard_error": 0.011}, "atoms_per_nm3": {"mean": 73.679, "standard_error": 0.248}, "mean_coordination": {"mean": 4.32, "standard_error": 0.009}, "formation_energy_ev_per_atom": {"mean": -2.804, "standard_error": 0.011}, "r2scan_gap_ev": {"mean": 3.998, "standard_error": 0.161}, "hse06_gap_ev": {"mean": 4.957, "standard_error": 0.171}, "each_glass_density_g_per_cm3": [2.846, 2.772, 2.845, 2.783, 2.805, 2.825, 2.771, 2.77, 2.741, 2.826, 2.74, 2.834, 2.851, 2.715, 2.832, 2.811], "neighbours": {"Al": {"O": {"number": 3.702, "distance_angstrom": 1.795}, "N": {"number": 0.439, "distance_angstrom": 1.876}}, "Si": {"O": {"number": 3.335, "distance_angstrom": 1.635}, "N": {"number": 0.667, "distance_angstrom": 1.72}}, "Y": {"O": {"number": 5.873, "distance_angstrom": 2.395}, "N": {"number": 0.519, "distance_angstrom": 2.467}}}, "small_cells": {"asked": 6, "relaxed": 6, "with_hse06": 6, "whose_relaxation_ended_early": 0, "with_crystalline_order": 0}, "run_times": ["a learned potential's quench at 7 K/ps in LAMMPS, 4 melts to a run, 4 runs (399 to 402 atoms): 3,777 to 5,844 s each on 4 vCPUs (AMD EPYC).", "a learned potential's quench of 6 small cells in LAMMPS (82 atoms): 241 s on 4 vCPUs (AMD EPYC).", "r²SCAN relaxation, 6 runs (77 to 82 atoms): 23 to 87 s each on 16 vCPUs (AMD EPYC, Intel Xeon).", "r²SCAN single point, 6 runs (77 to 82 atoms): 6 to 14 s each on 16 vCPUs (AMD EPYC, Intel Xeon).", "HSE06 single point, 6 runs (77 to 82 atoms): 13 to 30 s each on 16 vCPUs (AMD EPYC, Intel Xeon)."]}